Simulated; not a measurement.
{"formula": "SmMnSi2", "space_group": "Cmcm", "property": "magnetic ground state among collinear orders", "method": {"name": "r²SCAN", "program": "our DFT code", "known_error": "On metals of V to Ni other than oxides and halides in our tests, it told rightly whether a magnet has a net moment or is an antiferromagnet in 82 of 96, made strong magnets' net moments 14% too large on average, and gave moments to 13 of 22 that have no magnetic order. Its competing phases and elements may have used one too. Put on one zero, their energies agreed within 0.13 meV per atom in nine of ten, but about one magnetic run in fifty ended in another state."}, "notes": ["The moments are spins alone, and a site's is that within a sphere whose radius is about 0.4 of its atom's shortest bond.", "A label such as Si1 counts that element's sites, in the structure's order.", "Sm is calculated as trivalent, with its 4f electrons held in the core, so their moment and levels are left out. Its PAW file is pslibrary's, regenerated with an added f projector that was set by agreement with VASP.", "r²SCAN can give a metal moments that are too large, or that the real one lacks, and can choose the wrong order."], "caution": "Some of these results are doubtful; see the notes after them.", "structure": {"cell": {"a": 4.088, "b": 17.444, "c": 4.026}, "sites": [["Sm", "4c", 0, 0.1002, 0.25], ["Mn", "4c", 0, 0.7504, 0.25], ["Si", "4c", 0, 0.3278, 0.25], ["Si", "4c", 0, 0.4652, 0.25]], "relaxed_in": "r²SCAN", "starting_structure": "a calculated one from the Materials Project"}, "values": {"magnetic_order_without_4f_moments": "antiferromagnetic", "kind_of_order_is_decided_in_this_method": true, "net_moment_without_4f_moments_μB_per_formula_unit": 0.0, "site_moments_without_4f_moments_μB": {"Mn": [3.1, -3.1], "Si1": [0.04, -0.04]}, "list_of_orders": [{"order": "the ground state's order (spins opposed in half of the Mn–Mn pairs at 2.87 Å, none at 4.03 Å, all at 4.09 Å and none at 8.94 Å)", "energy_meV_per_magnetic_atom": -62}, {"order": "spins opposed in half of the Mn–Mn pairs at 2.87 Å, all at 4.03 Å, none at 4.09 Å and half at 8.94 Å", "energy_meV_per_magnetic_atom": -55}, {"order": "spins opposed in half of the Mn–Mn pairs at 2.87 Å, none at 4.03 Å, all at 4.09 Å and all at 8.94 Å", "energy_meV_per_magnetic_atom": -48}, {"order": "spins opposed in all of the Mn–Mn pairs at 2.87 Å, none at 4.03 Å, none at 4.09 Å and all at 8.94 Å", "energy_meV_per_magnetic_atom": -9.0}, {"order": "parallel spins", "energy_meV_per_magnetic_atom": 0}]}, "measured": ["The measured net moment is 1.9 μB per formula unit, extrapolated to infinite field, at 4.2 K, by magnetic measurements, on a polycrystal (quoted by Malaman et al., Journal of Magnetism and Magnetic Materials, 1990). The calculation holds the 4f electrons of Sm in the core, and so leaves out their moments.", "A measured moment includes the orbital part, which a calculation without spin–orbit coupling leaves out."], "ground_state": {"method": "r²SCAN", "program": "our DFT code", "energy_above_hull_meV_per_atom": 0}, "notes_on_the_results": {"notes": ["By their coarse meshes of k-points, the list's energies can be several meV off.", "Spins are opposed in half of the Mn–Mn pairs at 2.87 Å and in none at 4.03 Å. The spins form (110) layers 2.0 Å apart, two up and two down.", "This is the lowest state found from 22 collinear starts. The list's distances and energies, per Mn, are from rougher runs with fewer k-points, on one structure close to the final one. With the two compared states relaxed and with the full k-points, this state lies 44 meV per Mn below parallel spins. The list leaves out further states, from −8.2 up.", "In its magnetic order, a distortion shifts atoms by up to 0.03 Å, which is averaged out in the structure that is given."]}}